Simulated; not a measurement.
{"formula": "Ho2AlSi2", "space_group": "Immm", "property": "surface energy and work function", "of": {"face": "(0 0 1)", "termination": "Ho, with AlSi2 at 1.82 Å beneath it as cut"}, "method": {"name": "r²SCAN on a slab", "program": "our DFT code", "known_error": "In our r²SCAN tests, work functions were 0.2 eV too low on average and up to 0.7 (37 faces of 16 crystals), and five elements' mean surface energies within 21% of measurement; compounds' are untested."}, "notes": ["The surface stress is rough: in our test on one face of a metal, it went from 0.8 to 1.9 N/m with the mesh and the thickness.", "The cut breaks 17.4 Ho–Al (3.22 Å), 17.4 Ho–Ho (3.55 Å) and 17.4 Ho–Si (3.00 Å) bonds per nm², for the two new faces together.", "The slab is bare and stoichiometric. A learned potential (PET-OMat) chose its cut and starting positions, from which r²SCAN relaxed it. A reconstruction may have been missed, and no other thickness was tried.", "The remaining notes are on the crystal's structure and ground state.", "Ho is calculated as trivalent, with its 4f electrons held in the core, so their moment and levels are left out. Its PAW file is pslibrary's, regenerated with an added f projector that was set by agreement with VASP."], "structure": {"cell": {"a": 4.053, "b": 5.665, "c": 8.663}, "sites": [["Ho", "4i", 0, 0, 0.2894], ["Al", "2b", 0, 0.5, 0.5], ["Si", "4g", 0, 0.2898, 0]], "relaxed_in": "r²SCAN", "starting_structure": "a measured one from the Crystallography Open Database", "slab": {"atoms": 20, "thickness_A": 17.3, "surface_cell": {"a": 4.05, "b": 5.67, "gamma": 90.0}}}, "values": {"surface_energy_J_per_m2": 1.96, "work_function_eV": 2.51, "tensile_surface_stress_averaged_over_directions_N_per_m": 1.5, "outer_atoms_move_out_from_slab_middle_A": {"Ho": -0.16}}, "ground_state": {"method": "r²SCAN", "program": "our DFT code", "energy_above_hull_meV_per_atom": 0, "magnetic_order_without_4f_moments": "none"}, "run_times": {"this_property": ["The learned potential PET-OMat, first guess at the structure, which DFT may not use (5 atoms): 8 s on 4 vCPUs (Intel Xeon).", "The learned potential PET-OMat, screening and relaxations of candidate slabs, 3 runs (at most 112 atoms): from 25 s (1 face) to 81 s (12 faces) on 16 vCPUs, summing to 2.2 min.", "Our DFT code, r²SCAN relaxation in a fixed cell, 4 runs (cell with vacuum): from 19 s (20 atoms, 63 k-points, 4 steps) to 47 s (30 atoms, 35 k-points, 4 steps) on 16 vCPUs (AMD EPYC), summing to 2.2 min.", "Our DFT code, r²SCAN single point, 4 runs: from 23 s (5 atoms, 14×14×14 k-mesh) to 5.5 min (30 atoms, 70 k-points, cell with vacuum) on 4 vCPUs, summing to 7.7 min.", "Our DFT code, r²SCAN single point, 4 runs: from 19 s (15 atoms, 196 k-points, cell with vacuum) to 57 s (30 atoms, 70 k-points, cell with vacuum) on 16 vCPUs (AMD EPYC), summing to 2.2 min.", "Together these used 2.3 vCPU-hours.", "These runs were for 4 cuts of its faces together."]}}